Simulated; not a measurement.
{"material": "amorphous SiO₂/largely crystalline HfO₂ with an oxide layer of 75% Ta and 25% Sr", "family": "dipole layers between amorphous silica and largely crystalline hafnia", "design": {"dopant": "Ta", "codopant": "Sr", "share": 25}, "added_cations_1e14_per_cm2": {"Sr": 1.81, "Ta": 5.44}, "method": "Learned potentials made this structure. NEP89 quenched the two films, and PET-MAD relaxed them, and then, with every mass set to 25 u, melted the middle of the stack at 5000 K, held it at 3200 K for 4.5 ps, cooled it to 1400 K in 9 ps and then to 100 K, and relaxed it. r²SCAN at 500 eV (PAW, Γ point, dipole correction) then relaxed it for up to 12 steps, towards 0.12 eV/Å. Atoms tagged 0 stayed where the potentials put them, and those tagged 2 moved as one body. The undoped stacks' and crystalline oxides' values were calculated beforehand in the DFT code, with the same PAW files. A threshold shift is the vacuum step of a blank, which is the same stack with a layer of HfO₂, less this stack's.", "check_against_measurements": "This method missed its check: for six elements, differences between mean shifts were 0.32 V off, where 0.25 was allowed and predicting no change gives 0.44. That supports a large change's direction, and not its size. The other quantities are unchecked. Measured with Sr alone, in other stacks: the most negative of five caps of unknown dose (Kirsch et al., Applied Physics Letters, 2008), whose shifts were 0.25 to 0.6 V in size (Sivasubramani et al., VLSI Symposium 2007).", "limits": "There is no silicon channel, gate metal or fixed charge, and the layer was put at the interface by hand. The potentials have no explicit long-range electrostatics. PET-MAD's energies favour large dipoles more than r²SCAN's do, so it probably exaggerates differences between layers. The slab's free faces can set its gap. The melt's height is fixed by an assumed volume for each oxide, which the added thickness mostly repeats.", "note": "This is one small glass. Its step scatters from glass to glass by 0.6 to 1.2 V, depending on the layer, so only the mean of many is a prediction. A state's shares are as the DFT code divides it among the atoms, and another division would give other shares.", "zero_of_the_shifts": "The blank only adds HfO₂ to HfO₂, which should shift nothing, yet its vacuum step lies 0.26 ± 0.05 V from that of the stack with no layer, for an unknown cause. So the zero of these shifts is unsure by about that much, and those from the blank were mostly more negative than the measured ones.", "threshold_shift_of_all_cells_V": {"mean": -0.465, "standard_error": 0.065, "cells": 127, "mean_from_the_stack_with_no_layer": -0.205}, "r2SCAN": {"vacuum_step_hafnia_less_silica_eV": -0.648, "slab_gap_eV": 3.896, "highest_filled_state_shares": {"Si": 0.0, "O": 0.95, "Hf": 0.04, "Sr": 0.0, "Ta": 0.0}, "lowest_empty_state_shares": {"Si": 0.05, "O": 0.38, "Hf": 0.0, "Sr": 0.0, "Ta": 0.57}, "threshold_shift_V": -0.724, "largest_force_left_eV_per_angstrom": 0.097, "dopants": {"Sr": {"effective_coordination_number": 5.07, "oxygen_bond_angstrom": 2.499, "share_of_its_oxygens_on_Si": 0.0, "share_of_its_oxygens_on_Hf": 0.67}, "Ta": {"effective_coordination_number": 4.95, "oxygen_bond_angstrom": 1.93, "share_of_its_oxygens_on_Si": 0.36, "share_of_its_oxygens_on_Hf": 0.5}}, "Si_O_Si_bridges": 43, "oxygens_on_one_Si": 10, "O_O_bonds": 0}, "structure_from_the_learned_potentials": {"cell_angstrom": [10.5, 10.5, 30.0], "elements": "Si Si Si O Si O Si O O O O Si Si Si Si O O Si O Si Si O O Si O Si O O Si O O Si O Si O Si Si O Si Si Si O O O O O O O O Si O O O O Si O O O O O O O O O O O O O O O O O O Hf Hf O O O O O O O O O Hf O O O O O O O O Hf O O O Hf O Hf O O Hf O Hf Hf Hf O O O Hf O O Hf Hf O O Hf O O Hf Hf O O O Hf Hf O O Hf Hf O Hf O O O O Hf Hf O O Hf O O Sr O Ta O O Ta Ta O O Ta O O O O O O O O O Ta O Ta Sr O O", "tags": "1011110001110111010111011010011010000100011100000101010010010000010101112111121121112221222121112212112211222222221122221121211112112121121212211111111111111111111111111", "positions_angstrom": [[3.819, 5.473, 13.758], [4.583, 10.281, 6.404], [4.329, 6.634, 10.962], [9.779, 10.403, 12.327], [5.611, 1.069, 12.468], [7.316, 5.03, 11.94], [7.96, 3.932, 8.79], [3.571, 0.845, 5.647], [2.392, 4.998, 7.909], [10.413, 1.922, 15.814], [6.056, 6.866, 10.184], [9.113, 7.033, 13.519], [2.43, 1.911, 6.163], [3.359, 9.773, 11.24], [4.503, 3.314, 10.652], [3.095, 0.41, 10.061], [4.439, 0.126, 8.007], [1.906, 3.524, 12.355], [9.932, 1.533, 7.663], [7.389, 6.491, 11.308], [8.595, 0.841, 11.728], [3.468, 6.378, 15.092], [4.771, 2.489, 9.185], [0.283, 9.14, 12.013], [4.788, 4.88, 10.626], [3.667, 1.329, 8.809], [3.031, 6.411, 10.032], [2.744, 3.464, 5.735], [8.448, 7.494, 6.961], [8.743, 7.05, 15.091], [4.935, 1.416, 16.883], [3.612, 7.319, 6.692], [8.576, 3.73, 10.244], [7.721, 10.218, 6.223], [0.664, 5.128, 6.043], [2.115, 6.365, 8.74], [6.062, 6.389, 8.43], [5.483, 2.459, 11.648], [2.249, 4.91, 6.284], [8.604, 1.15, 8.516], [9.87, 1.815, 6.059], [2.957, 3.075, 11.191], [10.359, 8.552, 10.558], [8.677, 6.492, 10.314], [9.361, 3.34, 5.722], [0.924, 1.578, 5.594], [7.606, 2.42, 8.332], [9.434, 7.773, 8.239], [8.337, 8.736, 5.921], [9.929, 7.297, 9.661], [4.711, 6.505, 7.57], [4.395, 0.043, 12.241], [7.852, 10.403, 7.836], [7.071, 0.398, 12.095], [9.651, 4.77, 6.465], [9.295, 4.494, 8.038], [0.64, 6.298, 9.387], [6.132, 10.405, 5.878], [3.072, 6.178, 5.635], [3.102, 3.042, 15.769], [4.128, 8.732, 6.105], [7.008, 7.414, 7.655], [8.808, 6.131, 6.131], [6.715, 4.896, 8.42], [2.352, 7.602, 7.701], [10.361, 8.025, 13.144], [8.712, 0.802, 5.48], [4.101, 8.367, 10.909], [2.51, 1.845, 7.791], [8.835, 0.901, 10.114], [4.413, 6.467, 12.591], [8.753, 2.289, 12.55], [8.688, 1.74, 24.447], [3.419, 6.924, 20.369], [8.495, 10.473, 20.314], [7.487, 8.571, 16.978], [1.614, 3.64, 18.904], [8.658, 3.491, 22.493], [2.162, 1.861, 20.605], [7.303, 1.705, 20.518], [1.004, 8.726, 24.52], [4.663, 5.247, 20.763], [7.333, 5.213, 20.56], [9.71, 8.811, 20.879], [4.813, 5.228, 22.977], [8.692, 8.732, 24.456], [8.656, 10.479, 22.501], [4.661, 8.581, 16.783], [5.933, 3.481, 22.68], [3.443, 1.732, 24.459], [8.661, 6.99, 22.491], [4.67, 1.704, 20.766], [0.688, 6.984, 22.691], [3.173, 3.59, 20.326], [2.655, 0.228, 15.16], [9.891, 5.254, 20.629], [3.444, 8.723, 24.447], [7.402, 6.981, 24.073], [1.646, 2.368, 13.478], [10.068, 5.236, 22.978], [7.091, 3.437, 18.665], [7.621, 6.397, 18.331], [7.397, 3.486, 24.073], [3.409, 6.962, 22.499], [8.467, 6.96, 20.364], [3.357, 0.098, 20.491], [10.068, 8.731, 22.99], [3.403, 10.485, 22.502], [3.404, 3.472, 22.493], [3.442, 5.219, 24.453], [10.069, 1.734, 22.985], [1.002, 1.734, 24.515], [0.999, 5.234, 24.511], [7.4, 10.483, 24.081], [3.422, 10.354, 16.975], [1.552, 10.188, 19.787], [0.681, 3.484, 22.694], [2.153, 10.479, 24.09], [6.253, 8.729, 24.505], [0.682, 10.481, 22.707], [8.464, 3.392, 20.302], [5.944, 5.133, 19.011], [6.247, 5.232, 24.502], [0.451, 3.85, 11.684], [8.689, 5.24, 24.444], [0.815, 5.511, 19.086], [5.816, 1.793, 18.984], [4.944, 7.131, 18.926], [7.127, 0.215, 18.507], [2.152, 6.976, 24.084], [6.134, 8.86, 18.392], [4.181, 8.75, 20.923], [4.812, 1.733, 22.983], [9.838, 7.336, 18.894], [6.25, 1.739, 24.506], [9.855, 1.65, 20.856], [7.245, 8.636, 20.108], [4.82, 8.727, 22.98], [0.736, 1.75, 19.151], [5.928, 10.482, 22.696], [9.848, 0.024, 18.726], [2.152, 3.48, 24.082], [5.934, 6.978, 22.682], [9.664, 3.02, 18.736], [8.95, 3.728, 16.579], [2.665, 6.058, 18.049], [8.956, 7.197, 17.014], [2.149, 5.294, 20.683], [2.155, 8.858, 17.579], [9.077, 4.047, 11.994], [3.968, 6.726, 16.897], [4.825, 4.288, 14.207], [10.158, 8.677, 16.901], [1.742, 1.855, 15.34], [10.172, 5.66, 17.182], [6.806, 3.119, 15.89], [4.588, 3.505, 18.878], [4.552, 10.366, 18.836], [5.292, 5.48, 16.997], [5.537, 1.437, 14.055], [1.867, 9.508, 11.949], [9.516, 5.475, 13.239], [1.558, 7.52, 19.788], [5.135, 2.729, 15.368], [1.948, 1.168, 17.515], [0.652, 8.882, 18.715], [8.728, 0.132, 16.528], [2.451, 4.845, 13.129], [7.82, 7.48, 12.537]]}, "structure_after_r2SCAN": {"cell_angstrom": [10.5, 10.5, 30.0], "elements": "Si Si Si O Si O Si O O O O Si Si Si Si O O Si O Si Si O O Si O Si O O Si O O Si O Si O Si Si O Si Si Si O O O O O O O O Si O O O O Si O O O O O O O O O O O O O O O O O O Hf Hf O O O O O O O O O Hf O O O O O O O O Hf O O O Hf O Hf O O Hf O Hf Hf Hf O O O Hf O O Hf Hf O O Hf O O Hf Hf O O O Hf Hf O O Hf Hf O Hf O O O O Hf Hf O O Hf O O Sr O Ta O O Ta Ta O O Ta O O O O O O O O O Ta O Ta Sr O O", "tags": "1011110001110111010111011010011010000100011100000101010010010000010101112111121121112221222121112212112211222222221122221121211112112121121212211111111111111111111111111", "positions_angstrom": [[4.0, 5.788, 13.616], [4.583, 10.281, 6.404], [4.382, 6.786, 10.832], [9.816, 10.427, 12.287], [5.632, 1.204, 12.395], [7.325, 5.084, 11.898], [7.96, 3.932, 8.79], [3.571, 0.845, 5.647], [2.392, 4.998, 7.909], [10.604, 2.652, 15.752], [6.109, 6.964, 10.122], [9.101, 7.141, 13.458], [2.43, 1.911, 6.163], [3.388, 9.852, 11.2], [4.504, 3.436, 10.557], [3.052, 0.486, 10.059], [4.439, 0.126, 8.007], [1.957, 3.879, 12.222], [9.932, 1.533, 7.663], [7.393, 6.547, 11.282], [8.668, 0.922, 11.706], [3.669, 6.788, 14.869], [4.771, 2.489, 9.185], [0.332, 9.178, 11.951], [4.84, 4.998, 10.445], [3.667, 1.329, 8.809], [2.999, 6.48, 10.054], [2.744, 3.464, 5.735], [8.448, 7.494, 6.961], [8.726, 7.341, 15.003], [5.147, 2.048, 16.715], [3.612, 7.319, 6.692], [8.569, 3.741, 10.25], [7.721, 10.218, 6.223], [0.664, 5.128, 6.043], [2.115, 6.365, 8.74], [6.062, 6.389, 8.43], [5.457, 2.598, 11.592], [2.249, 4.91, 6.284], [8.604, 1.15, 8.516], [9.87, 1.815, 6.059], [2.941, 3.308, 11.056], [10.427, 8.6, 10.487], [8.736, 6.507, 10.351], [9.361, 3.34, 5.722], [0.924, 1.578, 5.594], [7.606, 2.42, 8.332], [9.434, 7.773, 8.239], [8.337, 8.736, 5.921], [9.961, 7.316, 9.651], [4.711, 6.505, 7.57], [4.468, 0.116, 12.165], [7.852, 10.403, 7.836], [7.122, 0.565, 12.075], [9.651, 4.77, 6.465], [9.295, 4.494, 8.038], [0.635, 6.286, 9.354], [6.132, 10.405, 5.878], [3.072, 6.178, 5.635], [3.35, 3.581, 15.483], [4.128, 8.732, 6.105], [7.008, 7.414, 7.655], [8.808, 6.131, 6.131], [6.715, 4.896, 8.42], [2.352, 7.602, 7.701], [10.406, 8.024, 13.031], [8.712, 0.802, 5.48], [4.128, 8.496, 10.712], [2.51, 1.845, 7.791], [8.882, 0.92, 10.095], [4.647, 6.704, 12.423], [8.929, 2.362, 12.504], [8.935, 2.453, 24.148], [3.623, 7.617, 20.07], [8.727, 11.178, 20.029], [7.687, 9.266, 16.726], [1.894, 4.326, 18.593], [8.904, 4.204, 22.194], [2.388, 2.556, 20.3], [7.544, 2.425, 20.249], [1.25, 9.439, 24.222], [4.883, 5.958, 20.478], [7.552, 5.903, 20.312], [9.965, 9.542, 20.578], [5.059, 5.941, 22.678], [8.938, 9.446, 24.158], [8.902, 11.192, 22.202], [4.876, 9.19, 16.475], [6.179, 4.195, 22.382], [3.689, 2.446, 24.16], [8.907, 7.703, 22.193], [4.897, 2.379, 20.476], [0.934, 7.698, 22.393], [3.402, 4.288, 20.043], [2.796, 0.795, 14.956], [10.116, 5.974, 20.347], [3.69, 9.436, 24.148], [7.648, 7.694, 23.775], [1.662, 2.776, 13.354], [10.314, 5.95, 22.68], [7.329, 4.132, 18.37], [7.847, 7.088, 18.114], [7.643, 4.199, 23.774], [3.655, 7.675, 22.2], [8.686, 7.655, 20.109], [3.568, 0.786, 20.202], [10.315, 9.444, 22.691], [3.649, 11.198, 22.204], [3.65, 4.186, 22.195], [3.688, 5.932, 24.154], [10.315, 2.447, 22.687], [1.248, 2.447, 24.217], [1.245, 5.947, 24.212], [7.646, 11.196, 23.782], [3.64, 10.901, 16.709], [1.763, 10.867, 19.52], [0.927, 4.197, 22.396], [2.399, 11.193, 23.792], [6.499, 9.442, 24.206], [0.928, 11.194, 22.408], [8.707, 4.115, 20.018], [6.173, 5.82, 18.768], [6.494, 5.946, 24.204], [0.482, 4.243, 11.583], [8.935, 5.954, 24.145], [1.033, 6.161, 18.79], [6.064, 2.492, 18.747], [5.187, 7.8, 18.636], [7.339, 0.896, 18.272], [2.398, 7.689, 23.785], [6.345, 9.539, 18.158], [4.406, 9.438, 20.624], [5.058, 2.446, 22.684], [10.016, 8.087, 18.639], [6.496, 2.452, 24.207], [10.092, 2.369, 20.546], [7.477, 9.331, 19.848], [5.066, 9.44, 22.682], [0.95, 2.471, 18.861], [6.174, 11.196, 22.398], [10.056, 0.749, 18.426], [2.399, 4.193, 23.783], [6.18, 7.691, 22.384], [9.931, 3.836, 18.466], [9.102, 4.525, 16.251], [2.967, 6.712, 17.817], [9.146, 7.901, 16.809], [2.373, 5.98, 20.405], [2.338, 9.495, 17.292], [9.121, 4.157, 11.973], [4.246, 7.318, 16.617], [5.11, 4.682, 14.01], [10.33, 9.375, 16.606], [1.923, 2.436, 15.25], [10.431, 6.378, 16.968], [7.187, 3.306, 15.469], [4.836, 4.196, 18.616], [4.76, 10.981, 18.56], [5.616, 6.119, 16.72], [5.554, 1.64, 13.959], [1.919, 9.537, 11.93], [9.424, 5.54, 13.336], [1.758, 8.186, 19.473], [5.416, 3.115, 15.122], [2.2, 1.792, 17.279], [0.841, 9.583, 18.442], [8.84, 0.912, 16.239], [2.64, 5.169, 12.953], [7.813, 7.571, 12.479]]}, "run_times": ["melt and quench of 2 cells with the learned potential PET-MAD, 64 runs (169 atoms): 2,132 to 3,980 s each on 4 vCPUs (AMD EPYC, Intel Xeon).", "r²SCAN relaxation, 128 runs (169 atoms): 130 to 752 s each on 16 vCPUs (AMD EPYC, Intel Xeon).", "HSE06 single point, 4 runs (169 atoms): 419 to 652 s each on 16 vCPUs (AMD EPYC)."]}